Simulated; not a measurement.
{"property": "XPS core-level shifts at a defect", "host": "bixbyite In₂O₃", "formula": "In2O3", "space_group": "Ia-3", "defect": "Mg on a site of In next to Zr on a site of In", "symbol": "Mg_In–Zr_In(0)", "charge": 0, "series": ["Core-level shifts of Mg in bixbyite In₂O₃", "Core-level shifts of Zr in bixbyite In₂O₃", "Core-level shifts of the host's atoms around a guest on a site of In next to Zr on a site of In in bixbyite In₂O₃"], "method": "Every value is calculated by DFT, and not measured, in the plane-wave PAW program VASP 6.6.1. The cell has 160 sites, on a lattice from r²SCAN in our DFT code, with one mean-value k-point, a cutoff of 410 eV and the PAW files In_d, Mg_GW, O and Zr_sv. The start is the lowest state of this charge in an earlier search of many sites, shapes and spins, in r²SCAN and HSE06. Its relaxation is in the meta-GGA r²SCAN, as a closed shell. That state's bonds, charges and core levels are used to choose at most three atoms, within 5.5 Å of the defect. On that structure, r²SCAN, the screened hybrid HSE06 and the GGA PBEsol give each one's binding energy as the difference of two total energies (ΔSCF), without and with a whole core hole. Its electron leaves the cell, the valence electrons relax, and the atoms and the other core electrons are held. The hole has no spin, and there is no spin–orbit coupling. Such an energy holds a constant of the PAW file, so only its shift is given, from a reference in the same supercell. Our own code aligns each cell with the perfect one by its far atoms' core levels, and takes out the potential of a charged defect's images, as Kumagai and Oba's point charges (Phys. Rev. B 89, 195205) in the crystal's calculated static permittivity. Bader charges are from critic2, with the smooth valence density summed in the whole density's basins, so they can differ from all-electron ones. The warm-ups start from neutral atoms' density, which in a charged cell draws a harmless warning from VASP's mixer (BRMIX).", "definitions": "A positive shift is to a higher binding energy. It's that between two peaks of one sample, with one Fermi level, in the limit of few defects. A defect that moves the Fermi level also moves all the peaks together, which isn't counted. A charged defect's own potential is counted, with no screening by free carriers or by a nearby defect of the other sign. The initial-state part is from the Kohn–Sham core level in the ground state, and the screening part is the rest, which is negative where the electrons screen the hole better than at the reference. The final state is the one that an SCF with a closed shell reached, and there are no satellites, widths or intensities. Few atoms lie beside a dilute defect, so a shift doesn't show that its peak could be seen. A small v is a vacancy.", "lab_check": "This method missed its lab check, whose mark was a mean miss of 25%. On 36 shifts of a host's atom with one or two known bonds changed, r²SCAN's mean miss was 0.63 eV, or 56% of the measured shifts' mean size (59% in HSE06 and 52% in PBEsol). Of the 34 that were measured at 0.3 eV or more, it gave 33 the right sign and 1 almost no shift, but it gave the smaller shift of Si–H in silicon the wrong sign. All are lines of O, C, Si, Ge or As, so no metal's line was checked, and none was measured at a lone defect in a bulk crystal. They are of the same bond at a surface, at an interface or in a film, where its strain, screening and charge differ. Our shift was too large in 13 of the 14 where our defect was charged (mostly O–H), and too small in 15 of the 22 where it was neutral. On 6 shifts between two forms of a guest, mostly in heavily doped or implanted samples, r²SCAN's mean miss was 2.55 eV (89%), with every sign right. Most of that miss is from two shifts in SiO₂ between forms of opposite charge, which it made about 2.5 times too large.", "known_error": "In our tests in r²SCAN, a cell about twice as large moved 35 shifts at 16 charged defects by a mean 0.02 eV (1.5% of their mean size) and at most 0.08, and 12 shifts at 6 neutral ones by a mean 0.04 eV (6%) and at most 0.15, at a deep defect in silicon. A cutoff of 600 eV with harder PAW files for the light elements moved 20 shifts by a mean 0.01 eV (0.7%). Like atoms' core levels in the perfect cells differ by up to 0.04 eV, and mostly by under 0.01, so a shift of under 0.1 eV means little. Searching 61 defects again, with three times the random moves, found a lower state at 7 of their 183 stable charges (4%).", "notes": ["In our test on one pair of gas molecules, the frozen core of this PAW file for Mg made the Mg 2p shift 13% larger than all-electron ΔSCF's in PySCF."], "lines": [{"line": "Mg 2p", "atom": "Mg1", "which": "the defect's own Mg", "neighbours_in_r²SCAN": "6 O at 2.11 to 2.23 Å", "Bader_charge_in_r²SCAN_e": 1.7, "against": "the line of Mg_In(-1) in the same crystal", "shift_eV": {"r²SCAN": 0.5, "HSE06": 0.5, "PBEsol": 0.48}, "agreement_between_methods": "The three methods agree on the sign. They span 0.02 eV, or 4% of their mean size.", "parts_in_r²SCAN_eV": {"initial_state": 0.49, "screening": 0.01}, "alignment_and_images_included_in_r²SCAN_eV": 0.3, "reference_sites_in_r²SCAN": [{"neighbours": "6 O at 2.15 Å", "Bader_charge_e": 1.7}]}, {"line": "Zr 3d", "atom": "Zr2", "which": "the defect's own Zr", "neighbours_in_r²SCAN": "6 O at 2.05 to 2.20 Å", "Bader_charge_in_r²SCAN_e": 2.63, "against": "the line of Zr_In(+1) in the same crystal", "shift_eV": {"r²SCAN": -0.43, "HSE06": -0.44, "PBEsol": -0.41}, "agreement_between_methods": "The three methods agree on the sign. They span 0.03 eV, or 7% of their mean size.", "parts_in_r²SCAN_eV": {"initial_state": -0.44, "screening": 0.01}, "alignment_and_images_included_in_r²SCAN_eV": -0.37, "reference_sites_in_r²SCAN": [{"neighbours": "6 O at 2.07 to 2.19 Å", "Bader_charge_e": 2.64}]}, {"line": "O 1s", "atom": "O11", "which": "the O whose bonds the defect changes most, or one of several such, which is on or near a site of its own, 2.1 Å from the nearest part of the defect", "neighbours_in_r²SCAN": "2 In at 2.13 to 2.20 Å, 1 Zr at 2.14 Å and 1 Mg at 2.20 Å", "Bader_charge_in_r²SCAN_e": -1.36, "against": "the line of O in the perfect crystal", "shift_eV": {"r²SCAN": -0.1, "HSE06": -0.1, "PBEsol": -0.11}, "agreement_between_methods": "The three methods don't settle the sign, as at least one is within 0.1 eV of zero. They span 0.01 eV, or 10% of their mean size.", "parts_in_r²SCAN_eV": {"initial_state": -0.29, "screening": 0.19}, "alignment_and_images_included_in_r²SCAN_eV": -0.08, "reference_sites_in_r²SCAN": [{"neighbours": "4 In at 2.13 to 2.23 Å", "Bader_charge_e": -1.29}]}], "structure_in_r²SCAN": {"shape": "One Mg lies on a 6-fold site of In, with 6 O at 2.11 to 2.23 Å. One Zr lies on a 6-fold site of In, with 6 O at 2.05 to 2.20 Å. Those two atoms are 3.32 Å apart. The site of In that holds Mg is of kind 1 of 2, which has 6 O at 2.18 Å in the perfect crystal. The site of In that holds Zr is of kind 2 of 2, which has 6 O at 2.13 to 2.23 Å in the perfect crystal.", "largest_force_eV_per_Å": 0.02, "triplet_above_the_closed_shell_at_this_structure_and_k_point_eV": 2.36, "nearest_and_most_shifted_atoms": {"columns": "atom, x, y and z (Å from the defect's middle), Bader charge (e), and initial-state shift (eV; In 3d, Mg 2p, O 1s and Zr 3d) from its own site in the perfect crystal, or for one of the defect's own atoms from its reference", "rows": ["Mg1 1.254 -1.088 -0.011 +1.70 +0.49", "Zr2 -1.254 1.088 0.011 +2.63 -0.44", "O3 0.211 0.409 1.280 -1.34 -0.13", "O4 -0.237 2.651 -0.900 -1.32 +0.11", "O5 2.167 -2.459 -1.326 -1.33 -0.51", "O6 -2.380 2.633 0.922 -1.33 +0.06", "O7 2.553 -1.992 1.399 -1.33 -0.50", "O8 2.612 0.266 -0.933 -1.33 -0.43", "O9 -0.171 -2.360 0.944 -1.33 -0.41", "O10 -2.824 0.411 -1.271 -1.32 +0.13", "O11 -0.133 -0.080 -1.386 -1.36 -0.29", "O12 -2.487 -0.075 1.417 -1.32 +0.05", "In13 3.730 -3.224 -0.007 +1.93 -0.17", "In14 3.396 -1.057 -2.497 +1.92 -0.15", "In15 1.248 -3.559 2.167 +1.92 -0.15", "In16 1.251 1.443 -2.175 +1.93 +0.00"]}, "references": {"Mg_In(-1)": "One Mg lies on a 6-fold site of In, with 6 O at 2.15 Å. The site of In that holds Mg is of kind 1 of 2, which has 6 O at 2.18 Å in the perfect crystal.", "Zr_In(+1)": "One Zr lies on a 6-fold site of In, with 6 O at 2.07 to 2.19 Å. The site of In that holds Zr is of kind 2 of 2, which has 6 O at 2.13 to 2.23 Å in the perfect crystal."}, "primitive_cell_Å": ["5.0785 5.0785 5.0785", "5.0785 -5.0785 -5.0785", "-5.0785 5.0785 -5.0785"], "supercell_matrix": [[-1, 1, 0], [-1, -1, -2], [-1, -2, -1]], "nearest_image_Å": 14.4}, "run_times": ["r²SCAN relaxation in VASP, with core levels and a triplet's single point, 3 runs (160 atoms): 756 to 1,462 s each on 16 vCPUs (AMD EPYC).", "r²SCAN relaxation of the perfect cell in VASP, with core levels and Bader charges (160 atoms): 545 s on 16 vCPUs (AMD EPYC).", "r²SCAN single point in VASP, and its Bader charges in critic2, 4 runs (160 atoms): 427 to 965 s each on 16 vCPUs (AMD EPYC, Intel Xeon).", "r²SCAN single points without a core hole and with each, in VASP, from a semilocal warm-up, 4 runs (160 atoms): 645 to 2,096 s each on 16 vCPUs (AMD EPYC, Intel Xeon).", "HSE06 single point without a core hole, in VASP, from a semilocal warm-up, 4 runs (160 atoms): 1,614 to 2,710 s each on 16 vCPUs (AMD EPYC, Intel Xeon).", "HSE06 single point with a core hole, in VASP, from a semilocal warm-up, 6 runs (160 atoms): 1,618 to 4,071 s each on 16 vCPUs (AMD EPYC).", "PBEsol single points without a core hole and with each, in VASP, from a semilocal warm-up, 4 runs (160 atoms): 446 to 1,224 s each on 16 vCPUs (AMD EPYC, Intel Xeon).", "PBEsol single point without a core hole, in VASP, from a semilocal warm-up (160 atoms): 215 s on 16 vCPUs (AMD EPYC)."]}